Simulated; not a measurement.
{"material": "amorphous SiO₂/largely crystalline HfO₂ with an oxide layer of 75% Ti and 25% In", "family": "dipole layers between amorphous silica and largely crystalline hafnia", "design": {"dopant": "In", "codopant": "Ti", "share": 75}, "added_cations_1e14_per_cm2": {"In": 1.81, "Ti": 5.44}, "method": "Learned potentials made this structure. NEP89 quenched the two films, and PET-MAD relaxed them, and then, with every mass set to 25 u, melted the middle of the stack at 5000 K, held it at 3200 K for 4.5 ps, cooled it to 1400 K in 9 ps and then to 100 K, and relaxed it. r²SCAN at 500 eV (PAW, Γ point, dipole correction) then relaxed it for up to 12 steps, towards 0.12 eV/Å. Atoms tagged 0 stayed where the potentials put them, and those tagged 2 moved as one body. The undoped stacks' and crystalline oxides' values were calculated beforehand in the DFT code, with the same PAW files. A threshold shift is the vacuum step of a blank, which is the same stack with a layer of HfO₂, less this stack's.", "check_against_measurements": "This method missed its check: for six elements, differences between mean shifts were 0.32 V off, where 0.25 was allowed and predicting no change gives 0.44. That supports a large change's direction, and not its size. The other quantities are unchecked. No measured shift was compared for In. Measured with Ti alone, in other stacks: about +0.25 V for 1 nm of its oxide (Maeng et al., Applied Physics Letters 96, 082905, 2010).", "limits": "There is no silicon channel, gate metal or fixed charge, and the layer was put at the interface by hand. The potentials have no explicit long-range electrostatics. PET-MAD's energies favour large dipoles more than r²SCAN's do, so it probably exaggerates differences between layers. The slab's free faces can set its gap. The melt's height is fixed by an assumed volume for each oxide, which the added thickness mostly repeats.", "note": "This is one small glass. Its step scatters from glass to glass by 0.6 to 1.2 V, depending on the layer, so only the mean of many is a prediction. A state's shares are as the DFT code divides it among the atoms, and another division would give other shares.", "zero_of_the_shifts": "The blank only adds HfO₂ to HfO₂, which should shift nothing, yet its vacuum step lies 0.26 ± 0.05 V from that of the stack with no layer, for an unknown cause. So the zero of these shifts is unsure by about that much, and those from the blank were mostly more negative than the measured ones. This layer's mean shift is negative from the blank and positive from the stack with no layer, so the calculation doesn't show which way it moves a threshold.", "threshold_shift_of_all_cells_V": {"mean": -0.133, "standard_error": 0.06, "cells": 127, "mean_from_the_stack_with_no_layer": 0.128}, "r2SCAN": {"vacuum_step_hafnia_less_silica_eV": -0.968, "slab_gap_eV": 2.679, "highest_filled_state_shares": {"O": 0.93, "Si": 0.0, "Hf": 0.07, "Ti": 0.0, "In": 0.0}, "lowest_empty_state_shares": {"O": 0.19, "Si": 0.0, "Hf": 0.04, "Ti": 0.77, "In": 0.0}, "threshold_shift_V": -0.676, "largest_force_left_eV_per_angstrom": 0.185, "dopants": {"In": {"effective_coordination_number": 4.38, "oxygen_bond_angstrom": 2.073, "share_of_its_oxygens_on_Si": 0.38, "share_of_its_oxygens_on_Hf": 0.62}, "Ti": {"effective_coordination_number": 4.08, "oxygen_bond_angstrom": 1.848, "share_of_its_oxygens_on_Si": 0.38, "share_of_its_oxygens_on_Hf": 0.58}}, "Si_O_Si_bridges": 41, "oxygens_on_one_Si": 15, "O_O_bonds": 0}, "structure_from_the_learned_potentials": {"cell_angstrom": [10.5, 10.5, 29.0], "elements": "O O O O O O Si Si Si O O O Si O Si Si Si Si O O O O O Si O O O Si O O Si O O O Si O O O Si O O Si O O O O O Si Si O Si O O O O O Si O O Si O Si O Si Si Si O O Si O O O O Hf Hf O Hf Hf O O Hf O O O Hf O O O O O O O Hf O Hf O O O O O Hf Hf O O O Hf Hf Hf O Hf O Hf O O O Hf O Hf O O O O O Hf O O O O O Hf O O Hf O Hf O O O Hf O O Hf Hf O O Ti O O O In O Ti O In Ti Ti O O Ti O O O Ti O O O O", "tags": "11001100000011010001100001110101101101101100000100001011100001010101011112222112122221212122212121222122211211112112121221211112221211111111221211111111111111111111111", "positions_angstrom": [[1.292, 5.314, 11.596], [3.612, 5.048, 10.539], [2.245, 6.961, 6.031], [9.739, 0.756, 5.244], [1.89, 0.272, 11.005], [5.952, 10.018, 10.625], [4.377, 3.445, 6.812], [8.325, 4.834, 6.592], [2.793, 5.748, 6.959], [3.972, 4.904, 6.18], [1.731, 2.239, 8.882], [9.006, 8.667, 5.572], [4.49, 0.096, 14.126], [9.051, 10.168, 16.832], [6.05, 4.673, 8.82], [6.185, 9.389, 12.09], [5.438, 9.182, 6.648], [8.047, 7.608, 6.369], [8.058, 1.578, 7.015], [8.349, 4.126, 12.332], [3.61, 7.659, 10.634], [2.16, 9.079, 7.781], [0.265, 2.458, 6.821], [9.608, 6.411, 8.603], [4.755, 3.789, 8.372], [6.76, 3.895, 10.13], [3.348, 9.707, 13.421], [0.738, 9.672, 11.244], [3.973, 8.956, 5.973], [5.959, 3.199, 12.728], [6.451, 1.424, 6.893], [5.828, 0.088, 13.151], [6.303, 1.996, 15.241], [10.213, 9.863, 7.451], [0.257, 6.564, 11.481], [9.696, 6.605, 12.714], [1.187, 9.284, 5.374], [5.611, 6.131, 9.382], [5.321, 2.816, 14.167], [9.506, 5.06, 7.705], [9.739, 6.25, 10.217], [2.661, 4.338, 11.626], [5.422, 9.258, 8.292], [1.712, 4.614, 7.431], [3.032, 2.526, 6.698], [6.487, 8.022, 6.242], [5.645, 2.652, 6.18], [4.027, 6.397, 9.734], [9.346, 2.083, 6.155], [3.34, 6.514, 8.272], [2.411, 8.58, 6.246], [6.914, 4.845, 7.439], [7.691, 6.587, 17.282], [8.411, 7.38, 7.978], [0.107, 9.508, 9.789], [7.818, 9.177, 12.316], [2.504, 1.536, 10.15], [0.404, 7.352, 8.375], [8.251, 6.157, 5.655], [1.647, 2.975, 7.453], [6.047, 0.08, 6.089], [10.404, 0.52, 16.79], [5.942, 1.275, 8.426], [7.17, 3.267, 11.59], [10.173, 9.781, 5.83], [5.254, 0.069, 9.268], [8.738, 3.546, 5.671], [3.856, 0.797, 9.642], [0.667, 8.96, 8.395], [5.16, 4.061, 15.286], [8.392, 0.75, 14.209], [3.881, 1.474, 17.923], [5.358, 7.272, 18.652], [1.961, 4.493, 22.224], [8.958, 4.487, 22.23], [0.21, 0.352, 21.932], [0.215, 7.076, 23.325], [6.774, 5.952, 19.096], [5.364, 9.676, 20.089], [7.212, 5.602, 21.945], [10.477, 3.644, 16.042], [7.212, 0.353, 21.939], [5.464, 5.933, 23.756], [0.194, 3.073, 21.741], [3.711, 1.824, 23.325], [7.413, 8.792, 15.015], [1.96, 0.684, 23.742], [2.909, 6.949, 13.62], [5.458, 3.121, 23.709], [2.269, 9.543, 19.946], [1.97, 8.376, 23.688], [3.728, 8.326, 21.736], [0.206, 1.825, 23.324], [8.549, 4.296, 15.407], [3.719, 7.079, 23.324], [5.317, 6.924, 15.968], [8.965, 8.374, 23.702], [6.684, 4.185, 17.714], [1.965, 5.937, 23.748], [1.953, 3.123, 23.691], [5.465, 9.738, 22.22], [2.35, 0.212, 18.355], [8.961, 0.678, 23.75], [3.714, 0.353, 21.93], [5.469, 8.375, 23.7], [8.717, 8.261, 18.351], [7.229, 0.144, 15.807], [5.464, 4.488, 22.232], [2.668, 6.607, 19.165], [3.746, 2.785, 19.702], [2.065, 1.687, 19.805], [6.82, 5.508, 15.896], [5.456, 0.678, 23.747], [8.528, 1.808, 19.583], [6.784, 1.276, 17.508], [7.209, 1.825, 23.332], [5.731, 2.013, 19.684], [8.96, 9.738, 22.222], [1.29, 10.133, 16.571], [8.968, 5.931, 23.754], [3.719, 3.074, 21.743], [8.537, 9.678, 19.791], [3.716, 5.6, 21.94], [5.41, 2.694, 17.088], [3.918, 4.022, 18.112], [5.728, 4.521, 20.157], [6.773, 9.278, 17.629], [8.952, 3.122, 23.707], [7.207, 3.071, 21.747], [1.963, 9.742, 22.216], [0.041, 7.876, 18.0], [0.211, 5.599, 21.939], [2.172, 5.064, 18.067], [4.098, 1.703, 14.162], [0.171, 2.757, 19.631], [8.807, 4.252, 20.075], [10.298, 1.746, 15.765], [0.355, 1.137, 18.244], [3.738, 8.136, 19.657], [10.058, 8.183, 14.811], [0.209, 8.324, 21.739], [7.217, 7.078, 23.331], [6.888, 0.188, 19.297], [7.218, 8.323, 21.741], [7.821, 1.776, 11.461], [7.352, 3.13, 19.851], [7.729, 6.316, 14.236], [1.073, 8.066, 11.626], [0.304, 4.64, 14.277], [1.009, 8.063, 16.25], [0.207, 4.035, 18.05], [5.223, 8.402, 16.944], [10.237, 10.327, 12.312], [2.484, 5.195, 14.673], [3.514, 8.063, 12.482], [9.084, 5.042, 13.681], [8.242, 6.973, 19.732], [2.088, 6.373, 16.395], [8.555, 0.471, 12.528], [2.523, 2.776, 11.183], [5.078, 10.021, 15.575], [3.282, 4.231, 13.098], [8.558, 8.019, 13.937], [3.625, 9.031, 17.735], [1.927, 4.12, 19.99], [5.386, 8.077, 12.519], [1.966, 3.848, 16.21]]}, "structure_after_r2SCAN": {"cell_angstrom": [10.5, 10.5, 29.0], "elements": "O O O O O O Si Si Si O O O Si O Si Si Si Si O O O O O Si O O O Si O O Si O O O Si O O O Si O O Si O O O O O Si Si O Si O O O O O Si O O Si O Si O Si Si Si O O Si O O O O Hf Hf O Hf Hf O O Hf O O O Hf O O O O O O O Hf O Hf O O O O O Hf Hf O O O Hf Hf Hf O Hf O Hf O O O Hf O Hf O O O O O Hf O O O O O Hf O O Hf O Hf O O O Hf O O Hf Hf O O Ti O O O In O Ti O In Ti Ti O O Ti O O O Ti O O O O", "tags": "11001100000011010001100001110101101101101100000100001011100001010101011112222112122221212122212121222122211211112112121221211112221211111111221211111111111111111111111", "positions_angstrom": [[1.309, 5.338, 11.669], [3.643, 5.158, 10.606], [2.245, 6.961, 6.031], [9.739, 0.756, 5.244], [1.875, 0.335, 11.016], [5.945, 10.114, 10.594], [4.377, 3.445, 6.812], [8.325, 4.834, 6.592], [2.793, 5.748, 6.959], [3.972, 4.904, 6.18], [1.731, 2.239, 8.882], [9.006, 8.667, 5.572], [4.268, 0.276, 14.0], [8.822, 10.58, 16.651], [6.05, 4.673, 8.82], [6.134, 9.58, 12.086], [5.438, 9.182, 6.648], [8.047, 7.608, 6.369], [8.058, 1.578, 7.015], [8.159, 4.247, 12.354], [3.675, 7.78, 10.534], [2.16, 9.079, 7.781], [0.265, 2.458, 6.821], [9.608, 6.411, 8.603], [4.755, 3.789, 8.372], [6.776, 3.93, 10.079], [3.216, 9.728, 13.364], [0.744, 9.707, 11.256], [3.973, 8.956, 5.973], [5.716, 3.305, 12.52], [6.451, 1.424, 6.893], [5.648, 0.268, 13.086], [5.849, 2.347, 15.016], [10.213, 9.863, 7.451], [0.261, 6.6, 11.499], [9.609, 6.773, 12.629], [1.187, 9.284, 5.374], [5.624, 6.148, 9.354], [4.752, 3.156, 13.849], [9.506, 5.06, 7.705], [9.8, 6.212, 10.205], [2.681, 4.388, 11.629], [5.422, 9.258, 8.292], [1.712, 4.614, 7.431], [3.032, 2.526, 6.698], [6.487, 8.022, 6.242], [5.645, 2.652, 6.18], [4.061, 6.457, 9.713], [9.346, 2.083, 6.155], [3.34, 6.514, 8.272], [2.411, 8.58, 6.246], [6.914, 4.845, 7.439], [7.483, 7.042, 17.248], [8.411, 7.38, 7.978], [0.133, 9.526, 9.791], [7.761, 9.436, 12.304], [2.506, 1.569, 10.149], [0.404, 7.352, 8.375], [8.251, 6.157, 5.655], [1.647, 2.975, 7.453], [6.047, 0.08, 6.089], [10.195, 0.89, 16.531], [5.942, 1.275, 8.426], [7.048, 3.35, 11.575], [10.173, 9.781, 5.83], [5.227, 0.084, 9.241], [8.738, 3.546, 5.671], [3.833, 0.812, 9.618], [0.667, 8.96, 8.395], [4.742, 4.39, 15.115], [8.191, 1.086, 14.081], [3.678, 1.918, 17.675], [5.083, 7.739, 18.56], [1.585, 5.082, 21.962], [8.582, 5.076, 21.968], [-0.167, 0.94, 21.671], [-0.162, 7.665, 23.064], [6.661, 6.469, 19.131], [4.997, 10.22, 19.832], [6.836, 6.191, 21.684], [10.281, 3.932, 15.896], [6.836, 0.942, 21.678], [5.087, 6.522, 23.495], [-0.183, 3.662, 21.48], [3.334, 2.412, 23.063], [7.278, 9.134, 14.945], [1.583, 1.272, 23.481], [3.044, 6.863, 13.388], [5.082, 3.71, 23.448], [1.935, 10.04, 19.676], [1.593, 8.965, 23.427], [3.352, 8.914, 21.475], [-0.171, 2.414, 23.063], [8.363, 4.642, 15.402], [3.343, 7.667, 23.063], [5.116, 7.239, 15.865], [8.588, 8.962, 23.441], [6.415, 4.581, 17.548], [1.589, 6.525, 23.487], [1.576, 3.712, 23.43], [5.088, 10.327, 21.959], [2.143, 0.671, 18.091], [8.584, 1.267, 23.488], [3.337, 0.942, 21.669], [5.093, 8.964, 23.438], [8.522, 8.807, 18.165], [6.932, 0.536, 15.613], [5.088, 5.076, 21.971], [2.303, 7.079, 18.984], [3.56, 3.321, 19.478], [1.874, 2.165, 19.543], [6.69, 5.907, 15.893], [5.079, 1.267, 23.486], [8.427, 2.511, 19.429], [6.614, 1.732, 17.292], [6.832, 2.413, 23.07], [5.476, 2.499, 19.438], [8.584, 10.326, 21.961], [1.083, 10.508, 16.348], [8.591, 6.52, 23.492], [3.342, 3.663, 21.482], [8.288, 10.31, 19.578], [3.34, 6.189, 21.678], [5.15, 3.088, 16.838], [3.623, 4.506, 17.888], [5.29, 5.031, 19.925], [6.532, 9.715, 17.482], [8.575, 3.71, 23.446], [6.83, 3.66, 21.485], [1.586, 10.331, 21.955], [-0.204, 8.244, 17.773], [-0.166, 6.188, 21.678], [1.86, 5.504, 17.917], [3.741, 1.82, 13.913], [0.045, 3.118, 19.423], [8.14, 5.074, 19.775], [10.141, 2.06, 15.445], [0.156, 1.578, 17.954], [3.39, 8.586, 19.446], [9.947, 8.495, 14.677], [-0.168, 8.913, 21.478], [6.84, 7.667, 23.07], [6.564, 0.645, 19.084], [6.842, 8.911, 21.48], [7.762, 1.888, 11.391], [7.054, 3.632, 19.524], [7.581, 6.622, 14.173], [1.109, 8.095, 11.613], [0.087, 4.844, 14.147], [0.913, 8.433, 16.109], [-0.074, 4.445, 17.897], [5.004, 8.717, 16.872], [10.233, 10.371, 12.307], [2.722, 5.396, 14.764], [3.537, 8.139, 12.38], [8.896, 5.284, 13.624], [8.015, 7.682, 19.648], [1.979, 6.741, 16.216], [8.588, 0.683, 12.467], [2.56, 2.845, 11.145], [4.869, 10.309, 15.467], [3.358, 4.171, 13.119], [8.409, 8.3, 13.897], [3.348, 9.423, 17.516], [1.626, 4.597, 19.802], [5.393, 8.228, 12.495], [1.754, 4.173, 16.107]]}, "run_times": ["melt and quench of 2 cells with the learned potential PET-MAD, 64 runs (167 atoms): 2,274 to 6,223 s each on 4 vCPUs (AMD EPYC, Intel Xeon).", "r²SCAN relaxation, 128 runs (167 atoms): 106 to 886 s each on 16 vCPUs (AMD EPYC, Intel Xeon).", "HSE06 single point, 4 runs (167 atoms): 436 to 831 s each on 16 vCPUs (AMD EPYC, Intel Xeon)."]}